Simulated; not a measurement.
{"material": "A free film of monoclinic (P2₁/c) HfO2 with (111) faces, 3 layers of cations thick, at its crystal's own lattice, with 4 × (H2O taken up) on each face of the cell", "series": ["A free film of monoclinic (P2₁/c) HfO2 with (111) faces, 3 layers of cations thick, at its crystal's own lattice, with both faces ended alike. What changes is the ending.", "A free film of monoclinic (P2₁/c) HfO2 with (111) faces, at its crystal's own lattice, with 4 × (H2O taken up) on each face of the cell. What changes is the thickness.", "A free film of HfO2 with faces that come from the fluorite cube's {111}, 3 layers of cations thick, at its crystal's own lattice, with 4 × (H2O taken up) on each face of the cell. What changes is the phase and its face.", "A free film of a compound in the phase monoclinic (P2₁/c) with (111) faces, 3 layers of cations thick, at its crystal's own lattice, with 4 × (H2O taken up) on each face of the cell. What changes is the compound."], "method": "Plane-wave PAW DFT in VASP 6.6.1, with static nuclei and a 600 eV cutoff, on a neutral periodic film of Hf12O32H16 with 14 Å of vacuum and a dipole correction. It was cut from the crystal's r²SCAN+rVV10 structure (indexed on a cell of 5.087, 5.183 and 5.249 Å at 90.0°, 99.3° and 90.0°), with a face of 7.262 × 7.377 Å at 114.9°. Energies are on a 1×2 k-mesh that is shifted off Γ. Levels are on a 2×2 one with Γ, which can miss a band's edge, and so are HSE06's energies, as differences from r²SCAN+rVV10's. One-shot HSE06 is HSE06's energy and levels on r²SCAN+rVV10's orbitals, without self-consistency. There is no vibrational energy, substrate or electrode. The learned potential PET-MAD, with an electrostatic term of ours, relaxed 723 arrangements of a face on 1 cut of the crystal, with the inside held, and then 48 whole films. It also relaxed 3 starts made from the forms that like films take at another thickness or strain, in a smaller cell or in a like compound. With steps from PET-MAD, r²SCAN+rVV10 relaxed 3 structures, and this is the lowest that keeps the phase. The others ended +0.05 and +0.09 eV from it. No larger cell was searched, and no other phase unless this film or a like one fell into it. Every atom was free, with no symmetry. The other functionals' values are single points on that structure and on its crystal's. By our own marks, a film keeps its phase if at most a twentieth of its middle layers' bonds break, as few are new, and as vectors they lie within 0.42 Å of the crystal's on average. A bond that moves by over 1.2 Å counts as broken.", "known_errors": ["r²SCAN+rVV10's adsorption energies of water, with no vibrations, against 10 heats measured on oxides' powders: 39% off on average (our mark is 25%), and 10 are too large in size; the changes between them are 59% off (mark 50%), and 26 of 33 go the right way. This missed our marks.", "r²SCAN+rVV10's adsorption energies of water and ammonia, with no vibrations, against 6 from thermal desorption off single faces of TiO2 and MgO: 24% off on average (our mark is 25%), and 5 are too large in size; the changes between them are 40% off (mark 50%), and 6 of 6 go the right way. This met our marks.", "r²SCAN+rVV10's surface energies with water, against 7 measured on powders: 62% off on average (our mark is 25%), and 0 are too large in size; the changes between them are 92% off (mark 50%), and 13 of 17 go the right way. This missed our marks.", "The crystals' ionisation energies in HSE06, one-shot or self-consistent, against 9 from photoemission on oxides and GaN: 7% off on average (our mark is 10%), and 3 are too large in size; the changes between them are 71% off (mark 50%), and 24 of 27 go the right way. This missed our marks.", "A search with twice the effort, from another seed, found a lower form, by over 0.02 J/m², in 3 of 34 films with an ending or moved ions that keep their phase. The largest gain was 0.09 J/m², or 8% of their mean surface energy.", "The records give the forms so found, but a film with no such start may have missed as much.", "With hydrogen on the faces, the levels depend on which of several nearly tied arrangements is lowest. In 33 of our first 94 watered films with several forms, those within 0.1 eV of each other differed by over 0.5 eV in the vacuum's step, and by up to 1.9 eV, or 30% of an ionisation energy.", "In PBEsol, Quantum ESPRESSO's energies for each area differ from VASP's by 1.1% on average, in 82 of our bare films.", "On average over the 348 of our bare HfO2 films that had both, one-shot HSE06 differs from self-consistent HSE06 by 0.3% in the energy for each area, +0.05 eV (+0.6%) in the ionisation energy and +0.13 eV (+2.5%) in the gap.", "Another code, our DFT code, with its own PAW files, puts the polar, antipolar and tetragonal crystals' r²SCAN+rVV10 energies over the monoclinic's within 2.1 meV per cation of VASP's, and within 3.5%."], "thickness_at_the_crystal's_density_nm": 0.84, "r²SCAN+rVV10_phase": "Of the 56 bonds that its middle has as cut, it has broken 0, and it has made 0 new. As vectors they lie 0.11 Å from the crystal's. The coordination there is 6.6. So it keeps its phase.", "energies": {"about": "The film's energy over that of its crystal and the gases, for the area of its two faces, so it's their mean. The cell takes up 8 H2O, as free molecules at 0 K.", "surface_energy_J_per_m2": {"r²SCAN+rVV10": -0.164, "r²SCAN": -0.196, "PBEsol": -0.242, "LDA": -0.536, "one-shot HSE06": -0.07, "HSE06": -0.077}, "the_compound's_usual_phase": "monoclinic (P2₁/c)", "the_film's_energy_over_that_phase's_crystal_and_the_gases_meV_per_cation": {"r²SCAN+rVV10": -82.7, "r²SCAN": -98.8, "PBEsol": -122.4, "LDA": -271.0, "one-shot HSE06": -35.6, "HSE06": -39.2}, "coverage": "8.23 × (H2O taken up) per nm²", "energy_of_the_change_from_the_bare_film_eV": {"for": "each (H2O taken up)", "r²SCAN+rVV10": -1.417, "r²SCAN": -1.262, "PBEsol": -1.232, "LDA": -1.64, "one-shot HSE06": -1.065, "HSE06": -1.067, "methods_agree_on_the_sign": "yes"}}, "r²SCAN+rVV10_stress": {"about": "The film's stress beyond its crystal's, as the mean of its two faces. It's positive where a face would shrink, and x is along the cell's first axis.", "surface_stress_N_per_m": {"xx": 1.21, "yy": -0.59, "xy": -0.36}}, "levels_eV": {"the_top's_vacuum_over_the_bottom's": {"r²SCAN+rVV10": 0.0, "r²SCAN": 0.0, "PBEsol": 0.0, "LDA": 0.0, "HSE06": 0.0}, "about_the_edges": "Against the vacuum beside each face. The film's own edges are its last filled and first empty levels, wherever in the film they lie. The crystal's edges are those of the bulk, placed by the mean potential at the middle layers' cations, so they leave out surface states and confinement.", "the_film's_own_edges": {"r²SCAN+rVV10": {"top": {"ionisation_energy": 6.34, "electron_affinity": 1.39}, "bottom": {"ionisation_energy": 6.34, "electron_affinity": 1.39}, "gap": 4.94}, "one-shot HSE06": {"top": {"ionisation_energy": 7.08, "electron_affinity": 0.92}, "bottom": {"ionisation_energy": 7.08, "electron_affinity": 0.92}, "gap": 6.17}, "HSE06": {"top": {"ionisation_energy": 7.06, "electron_affinity": 1.02}, "bottom": {"ionisation_energy": 7.06, "electron_affinity": 1.02}, "gap": 6.04}}, "the_crystal's_edges": {"r²SCAN+rVV10": {"top": {"ionisation_energy": 6.28, "electron_affinity": 1.73}, "bottom": {"ionisation_energy": 6.28, "electron_affinity": 1.73}, "gap": 4.56}, "one-shot HSE06": {"top": {"ionisation_energy": 7.02, "electron_affinity": 1.26}, "bottom": {"ionisation_energy": 7.02, "electron_affinity": 1.27}, "gap": 5.75}, "HSE06": {"top": {"ionisation_energy": 7.0, "electron_affinity": 1.35}, "bottom": {"ionisation_energy": 7.0, "electron_affinity": 1.35}, "gap": 5.65}}, "change_in_the_crystal's_ionisation_energy_from_the_bare_film_as_the_faces'_mean": {"r²SCAN+rVV10": -1.09, "one-shot HSE06": -1.09, "HSE06": -1.07, "methods_agree_on_the_sign": "yes"}}, "r²SCAN+rVV10_structure": {"about": "Coordinations are Hoppe's effective ones, with their weighted bond lengths. An anion's charge is Bader's, with its hydrogens'. A face's anions are those down to 1.2 Å under its outer layer of cations.", "space_group_within_0.05_A": "P-1", "its_cut_leaves_two_like_faces": true, "the_crystal": {"coordination": 6.8, "bond_A": 2.125, "bader_charge_e": 2.65, "anions": ["4 O on 3 cations at 2.08 Å, -1.30 e", "4 O on 4 cations at 2.19 Å, -1.35 e"]}, "layers_of_cations_from_the_top": {"coordination": [6.7, 6.6, 6.7], "bond_A": [2.127, 2.12, 2.126], "bader_charge_e": [2.66, 2.66, 2.66]}, "spacings_between_them_A": [2.819, 2.819], "their_changes_from_the_crystal's_percent": [0.3, 0.3], "each_face's_anions_and_any_foreign_ones_inside": {"top": ["4 O on 3 cations at 2.10 Å, -1.31 e", "2 O on 4 cations at 2.18 Å, -1.35 e", "2 OH on 1 cation at 2.11 Å, -0.70 e", "2 OH on 2 cations at 2.14 Å, -0.69 e", "2 OH2 on 1 cation at 2.37 Å, +0.02 e"], "bottom": ["4 O on 3 cations at 2.10 Å, -1.31 e", "2 O on 4 cations at 2.18 Å, -1.35 e", "2 OH on 1 cation at 2.11 Å, -0.70 e", "2 OH on 2 cations at 2.14 Å, -0.69 e", "2 OH2 on 1 cation at 2.37 Å, +0.02 e"]}, "cell_A": [[7.262, 0.0, 0.0], [-3.105, 6.691, 0.0], [0.0, 0.0, 24.7]], "fractional_positions": {"H": "0.7252 0.4504 0.7163; 0.6039 0.2208 0.7148; 0.5067 0.7348 0.7117; 0.9892 0.0498 0.7073; 0.7650 0.0293 0.7050; 0.2524 0.9183 0.6967; 0.1730 0.6027 0.6865; 0.2259 0.1690 0.6640; 0.0599 0.2965 0.3360; 0.1142 0.8640 0.3131; 0.0331 0.5474 0.3035; 0.5208 0.4361 0.2950; 0.2966 0.4157 0.2926; 0.7790 0.7300 0.2881; 0.6846 0.2471 0.2852; 0.5598 0.0181 0.2837", "O": "0.5906 0.3451 0.7104; 0.9071 0.1273 0.7028; 0.4846 0.8364 0.6918; 0.1433 0.9462 0.6816; 0.0509 0.5496 0.6648; 0.7185 0.6668 0.6473; 0.2595 0.2999 0.6445; 0.6678 0.1614 0.6270; 0.9072 0.9941 0.5935; 0.3009 0.8340 0.5878; 0.8598 0.4879 0.5765; 0.4821 0.5781 0.5689; 0.4305 0.2238 0.5463; 0.0726 0.3221 0.5376; 0.6205 0.9546 0.5270; 0.0271 0.8194 0.5218; 0.2588 0.6465 0.4782; 0.6654 0.5113 0.4730; 0.2133 0.1437 0.4624; 0.8556 0.2421 0.4536; 0.8037 0.8877 0.4311; 0.4260 0.9779 0.4235; 0.9852 0.6322 0.4122; 0.3786 0.4717 0.4065; 0.6180 0.3044 0.3731; 0.0262 0.1656 0.3555; 0.5676 0.7990 0.3527; 0.2357 0.9164 0.3351; 0.1422 0.5194 0.3185; 0.8004 0.6280 0.3081; 0.3786 0.3381 0.2971; 0.6954 0.1214 0.2896", "Hf": "0.9754 0.2929 0.6177; 0.5571 0.3818 0.6161; 0.0114 0.7752 0.6124; 0.5807 0.8471 0.6104; 0.3475 0.9575 0.5081; 0.9092 0.0312 0.5023; 0.3767 0.4347 0.4977; 0.9384 0.5084 0.4918; 0.7052 0.6186 0.3896; 0.2746 0.6906 0.3876; 0.7287 0.0839 0.3839; 0.3105 0.1729 0.3823"}}, "run_times": ["a crystal's r²SCAN+rVV10 relaxation in VASP, with steps from PET-MAD (12 atoms): 473 s on 16 vCPUs (AMD EPYC).", "a search of the faces with the learned potential PET-MAD, 5 runs (36 to 60 atoms): 272 to 586 s each on 16 vCPUs (AMD EPYC, Intel Xeon).", "a film's r²SCAN+rVV10 relaxation in VASP, with steps from PET-MAD, 4 runs (36 to 60 atoms): 410 to 679 s each on 16 vCPUs (AMD EPYC, Intel Xeon).", "relaxations with the learned potential PET-MAD, 3 runs (36 to 60 atoms): 28 to 109 s each on 8 vCPUs (AMD EPYC, Intel Xeon).", "a film's single points in VASP, in r²SCAN+rVV10, r²SCAN, PBEsol and the LDA, with Bader's charges by critic2, 2 runs (36 to 60 atoms): 674 to 1,108 s each on 16 vCPUs (AMD EPYC, Intel Xeon).", "a film's one-shot HSE06 single point in VASP, after one in r²SCAN+rVV10, 2 runs (36 to 60 atoms): 667 to 1,054 s each on 16 vCPUs (AMD EPYC).", "a film's HSE06 single point in VASP, after one in r²SCAN+rVV10, 2 runs (36 to 60 atoms): 2,083 to 4,662 s each on 32 vCPUs (AMD EPYC).", "a crystal's single points in VASP, in r²SCAN+rVV10, r²SCAN, PBEsol and the LDA, with Bader's charges by critic2 (12 atoms): 330 s on 8 vCPUs (AMD EPYC).", "a crystal's one-shot HSE06 single point in VASP, after one in r²SCAN+rVV10, 2 runs (12 atoms): 135 to 345 s each on 8 vCPUs (AMD EPYC).", "a crystal's HSE06 single point in VASP, after one in r²SCAN+rVV10, 2 runs (12 atoms): 583 to 718 s each on 32 vCPUs (AMD EPYC, Intel Xeon).", "a crystal's single points in VASP, in r²SCAN+rVV10, r²SCAN, PBEsol and the LDA, with Bader's charges by critic2 (12 atoms): 176 s on 16 vCPUs (AMD EPYC).", "a molecule's r²SCAN+rVV10 relaxation in VASP, and its single points in the other functionals (3 atoms): 457 s on 16 vCPUs (AMD EPYC)."]}